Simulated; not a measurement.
{"series": "Liners between Mo(110) and Ru(0001)", "what_changes": "the liner, which is one sheet, a film of about 1 nm, or a few such films", "about": "These values are gathered from the members' own records, and the series may have further members that aren't given here. A pair of members is compared in the methods that have both. The methods disagree on it if two put it in opposite orders, each by more than any stated margin, and it's otherwise too close to tell if one is within that margin. Signs are counted likewise. A percentage is null where the mean size is within the margin. Agreement between methods doesn't show that they're right.", "quantities": [{"quantity": "the specific resistance at 300 K, in fΩ m²", "methods_and_checks": ["Landauer transmission at zero bias between perfect leads, by plane-wave DFT, with every method on one structure. The value is 1/G − (1/G₁ + 1/G₂)/2, where G₁ and G₂ are the ballistic conductances of the two leads alone. This method missed its lab check. On sharp joins of 27 pairs of elemental metals, the main method differed from the resistances measured in cold, mostly sputtered multilayers by a factor of 1.8 on average, with 16 too high, and several off by over threefold. A magnet counted by a quarter of the sum of its two spins' resistances. Without the 4 pairs that mix most in those samples the mean factor was 1.6. Where two pairs' measurements differ by over 75%, it ordered them rightly 83% of the time. Through a layer of h-BN it was many orders of magnitude under the one measurement, whose transferred sheet may not have been in clean contact. We found no usable measurement for a conducting liner, a residue or a compound's join."], "members": [{"member": "4 atomic planes of Ta(110)", "note": "5:5:6 cells of Mo:Ta:Ru, with their closest rows 0° and 19° apart and strains of up to 2.6%.", "r²SCAN": 1.75, "PBEsol": 1.7, "LAK": 1.81}, {"member": "4 atomic planes of Ti(0001)", "note": "11:10:12 cells of Mo:Ti:Ru, with their closest rows 0° and 28° apart and strains of up to 3.6%.", "r²SCAN": 2.63, "PBEsol": 2.46, "LAK": 2.86}, {"member": "9 atomic planes of O-terminated monoclinic MoO2(010)", "note": "23:6:27 cells of Mo:MoO2:Ru, with their closest rows of metal atoms 5° and 24° apart and strains of up to 4.0%. The MoO2 is partly rebuilt, with its atoms 0.4 Å from its crystal's sites on average, and up to 2.9 Å. r²SCAN's resistance is with spin, and with moments of up to 1.1 μB at or near the film. Without spin the same structure has 3.67 fΩ m² (12% less), though that slab has about 15 Å of each crystal, k-points that span 38 Å and a Gaussian smearing of 0.1 eV. PBEsol and LDA lost those moments, which may be an artefact of r²SCAN, so the value without spin is the one to compare across methods. In PBEsol and LDA: some or all of the moments that the run started with faded. In LDA: a crystal's potential in the slab strays from its bulk's by over 0.15 eV somewhere, so the slab may be too short. The first transmission failed in r²SCAN, PBEsol and LDA, and was run again with other settings. In r²SCAN and PBEsol the slab has about 15 Å of each crystal, k-points that span 28 Å and a Gaussian smearing of 0.1 eV. In LDA the slab has about 11 Å of each crystal, k-points that span 28 Å and a Gaussian smearing of 0.1 eV. In Cu | TaN | Co | Cu, k-points that span 28 Å in place of 38 changed PBEsol's resistance by under 0.4%. In eight stacks of a liner between good, nonmagnetic metals, 11 Å of each crystal in place of 15 changed the resistance by at most 0.3%. The largest moment between the leads is 1.1 μB in r²SCAN, 0.0 μB in PBEsol and 0.0 μB in LDA. Other forms, in r²SCAN: 4.08 (0.01 J/m² higher).", "r²SCAN": 4.18, "PBEsol": 3.37, "LDA": 3.33}, {"member": "one sheet of graphene", "note": "17:24:18 cells of Mo:C:Ru, with their closest rows (zigzag in the sheet) 5° and 29° apart and strains of up to 2.6%. The graphene is buckled or distorted, with its atoms 0.4 Å from its crystal's sites on average, and up to 0.7 Å. Other forms, in r²SCAN: 2.74 (0.02 J/m² higher).", "r²SCAN": 2.92, "PBEsol": 2.7, "LAK": 3.14}], "agreement": {"margin": 0.02, "all methods": {"on_each_member's_sign": {"agree": 4, "disagree": 0}, "on_each_pair's_order": {"agree": 6, "disagree": 0}}, "PBEsol against r²SCAN": {"on_each_member's_sign": {"agree": 4, "disagree": 0}, "on_each_pair's_order": {"agree": 6, "disagree": 0}, "mean_difference": -0.312, "mean_absolute_difference_as_percent_of_the_mean_size": 10.9, "mean_absolute_difference_in_changes_between_members_as_percent_of_their_mean_size": 30.7}, "LAK against r²SCAN": {"on_each_member's_sign": {"agree": 3, "disagree": 0}, "on_each_pair's_order": {"agree": 3, "disagree": 0}, "mean_difference": 0.17, "mean_absolute_difference_as_percent_of_the_mean_size": 7.0, "mean_absolute_difference_in_changes_between_members_as_percent_of_their_mean_size": 14.5}}}, {"quantity": "the work of adhesion (the least, where several interfaces were parted), in J/m²", "methods_and_checks": ["Plane-wave DFT, at 0 K, with the other methods as single points. Works of adhesion missed our lab check, on 12 similar pairs, nearly all with Cu. Clean cells at 0 K differed from the measurements, most of which were made hot, by 99% of their size on average (10 too high)."], "members": [{"member": "4 atomic planes of Ta(110)", "note": "5:5:6 cells of Mo:Ta:Ru, with their closest rows 0° and 19° apart and strains of up to 2.6%.", "r²SCAN": 5.13, "PBEsol": 5.24, "RPBE": 4.36}, {"member": "4 atomic planes of Ti(0001)", "note": "11:10:12 cells of Mo:Ti:Ru, with their closest rows 0° and 28° apart and strains of up to 3.6%.", "r²SCAN": 4.72, "PBEsol": 5.06, "RPBE": 4.21}, {"member": "9 atomic planes of O-terminated monoclinic MoO2(010)", "note": "23:6:27 cells of Mo:MoO2:Ru, with their closest rows of metal atoms 5° and 24° apart and strains of up to 4.0%. The MoO2 is partly rebuilt, with its atoms 0.4 Å from its crystal's sites on average, and up to 2.9 Å.", "r²SCAN": 1.48, "PBEsol": 1.72, "RPBE": 0.69}, {"member": "one sheet of graphene", "note": "17:24:18 cells of Mo:C:Ru, with their closest rows (zigzag in the sheet) 5° and 29° apart and strains of up to 2.6%. The graphene is buckled or distorted, with its atoms 0.4 Å from its crystal's sites on average, and up to 0.7 Å.", "r²SCAN+rVV10": 1.28, "rev-vdW-DF2": 1.1, "vdW-DF-cx": 1.33}], "agreement": {"margin": 0.05, "all methods": {"on_each_member's_sign": {"agree": 4, "disagree": 0}, "on_each_pair's_order": {"agree": 3, "disagree": 0}}, "PBEsol against r²SCAN": {"on_each_member's_sign": {"agree": 3, "disagree": 0}, "on_each_pair's_order": {"agree": 3, "disagree": 0}, "mean_difference": 0.23, "mean_absolute_difference_as_percent_of_the_mean_size": 6.1, "mean_absolute_difference_in_changes_between_members_as_percent_of_their_mean_size": 6.3}, "RPBE against r²SCAN": {"on_each_member's_sign": {"agree": 3, "disagree": 0}, "on_each_pair's_order": {"agree": 3, "disagree": 0}, "mean_difference": -0.69, "mean_absolute_difference_as_percent_of_the_mean_size": 18.3, "mean_absolute_difference_in_changes_between_members_as_percent_of_their_mean_size": 7.7}}}]}